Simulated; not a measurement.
{"formula": "Sc3PtAu2", "space_group": "P4/mmm", "property": "electric field gradients and quadrupole couplings", "method": {"name": "r²SCAN", "program": "dft", "known_error": "These runs use's own PAW data, which differ from the ground state's."}, "notes": ["The gradients are for atoms at rest. Vzz is the tensor's principal value of largest size. A coupling is the size of eQVzz/h, for the isotope's tabulated quadrupole moment Q (Stone, IAEA, INDC(NDS)-0833, 2021). A site's number counts its element's sites in the structure's order.", "Spin–orbit coupling is left out, which can move the gradients at and beside Pt and Au. In our tests it moved some heavy elements' by next to nothing, and Bi's in Bi₂Se₃ by over half."], "caution": "Some of these results are doubtful; see the notes after them.", "structure": {"cell": {"a": 3.341, "c": 10.112}, "sites": [["Sc", "1a", 0, 0, 0], ["Sc", "2g", 0, 0, 0.3417], ["Pt", "1d", 0.5, 0.5, 0.5], ["Au", "2h", 0.5, 0.5, 0.1713]], "relaxed_in": "r²SCAN", "starting_structure": "a calculated one from the Alexandria database"}, "values": {"sites": {"Sc1": {"Vzz_1e21_V_per_m2": null}, "Sc2": {"Vzz_1e21_V_per_m2": 0.34, "asymmetry": 0.0, "isotope": "45Sc", "quadrupole_coupling_size_MHz": 1.79, "highest_NQR_line_MHz": 0.384}, "Pt": {"Vzz_1e21_V_per_m2": null}, "Au": {"Vzz_1e21_V_per_m2": 0.91, "asymmetry": 0.0, "Vzz_axis": "along c", "isotope": "197Au", "quadrupole_coupling_size_MHz": 12.0, "highest_NQR_line_MHz": 5.99}}}, "ground_state": {"method": "r²SCAN", "program": "dft", "energy_above_hull_meV_per_atom": 7, "magnetic_order": "none"}, "notes_on_the_results": {"notes": ["In 10²¹ V/m², Vzz comes out as −0.38 (asymmetry 0.00) at Sc1 and −3.13 (asymmetry 0.00) at Pt. That isn't given as a value, since it changes much with the k-points.", "At Au, a coarser mesh of k-points changes the gradient by 19%.", "By Löwdin's projections in the DFT code, Au's d orbitals hold 9.60 electrons, and dxy + dx²−y² − (dxz + dyz)/2 − dz² is 0.00, with z along the axis of Vzz. These counts move charge from anions to cations, so they compare only between sites with like neighbours, and to about 0.03 electron. A positive imbalance makes Vzz more positive, but uneven p orbitals, which aren't counted, often outweigh it.", "The gradient at Au is less sure than the known error says. Those of linear gold(I) were 11 to 38% too small, and those of square-planar gold(III) up to 1.9 mm/s off, most of all where the measured one is near zero.", "At Sc2, a coarser mesh of k-points may change the gradient by up to a quarter, or by 0.04 × 10²¹ V/m² where it is small."]}, "run_times": {"this_property": ["r²SCAN single point with electric field gradients (6 atoms, 3,468 k-points): 84 s on 4 vCPUs (Intel Xeon).", "r²SCAN single point with electric field gradients on a coarser k-mesh as a check (6 atoms, 1,600 k-points): 25 s on 4 vCPUs (Intel Xeon).", "r²SCAN single point (6 atoms, 768 k-points): 17 s on 4 vCPUs (AMD EPYC).", "Together these used 8.4 vCPU-minutes."]}}